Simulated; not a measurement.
{"formula": "SrBiSe3", "space_group": "P2_12_12_1", "property": "orbital make-up of the electronic states", "method": {"name": "r²SCAN+rVV10, with Löwdin's projections of the states", "program": "our DFT code", "known_error": "In our tests on 61 crystals, our DFT code and VASP agreed within 0.05 eV on a centre and 1 point on a share nine times in ten, but another choice of orbitals often changes a share by 10 to 60% of itself, and typically moves a centre by 0.1 eV, or by 0.3 for an early metal's d and 0.7 for a metal's p."}, "notes": ["Our DFT code projects the states on free atoms' orbitals, made orthogonal by Löwdin's method, and our own script averages over energy, so counts and shares are approximate.", "A shell's centre is the mean energy of the middle 80% of its filled states, over all its element's atoms, and its marks are the means around their 10% and 90% points. Its count includes its share of the bonds, so a formally empty shell has one too.", "Energies are from the valence-band top, and states are counted down to −17 eV. A shell may have gaps between its marks, so its centre is a mean and needn't be a level. Weight in a distant band can pull a mark far out, and the centre too.", "The shares of the highest filled and the lowest empty state are means over any states that are degenerate with them. Those within 0.3 eV can differ, since a flatter band nearby can outweigh that state.", "The rest of the states lies in shells that aren't named, such as most elements' outer s, or in no orbital, as between the atoms. Most metals' empty p shells aren't projected on, so their neighbours' counts and shares take in part of that weight.", "The empty d shell of Sr is projected on for the shares, and not for the counts.", "The d shell of Sr is wide enough to take in part of the neighbours' states, so its weight in the filled states can be too high.", "These states are calculated without spin–orbit coupling, which would split Bi 6p and Se 4p, and could mix or swap the make-up of the band edges.", "The remaining notes are on the crystal's structure and ground state.", "The ground state's band edges weren't searched for again with spin–orbit coupling, so its gap with that may be too wide. The ground state's two gaps alone don't show whether spin–orbit coupling has inverted the bands.", "Without spin–orbit coupling, the gap in r²SCAN+rVV10 of a compound of Pb, Bi or Po can be far wider than the real one, as it is in PbTe and Bi₂Te₃.", "With spin–orbit coupling a gap in r²SCAN+rVV10 is usually too narrow, unless the bands are inverted, so it needn't be nearer the real one than the gap without."], "values": {"filled_shells": {"Bi 6s": {"electrons_per_atom": 1.9, "centre_eV": -10.47, "lower_mark_eV": -13.6, "upper_mark_eV": -4.3}, "Bi 6p": {"electrons_per_atom": 2.3, "centre_eV": null, "lower_mark_eV": null, "upper_mark_eV": -1.7}, "Se 4p": {"electrons_per_atom": 4.8, "centre_eV": -2.15, "lower_mark_eV": -4.6, "upper_mark_eV": -0.7}}, "shares_within_0.3_eV_of_the_valence_band_top_percent": {"Se 4p": 84, "Bi 6s": 5, "Bi 6p": 4, "Sr 4d": 4, "the rest": 3}, "shares_within_0.3_eV_of_the_conduction_band_bottom_percent": {"Bi 6p": 62, "Se 4p": 19, "Sr 4d": 3, "Bi 6s": 1, "the rest": 15}, "shares_of_the_highest_filled_state_percent": {"Se 4p": 82, "Bi 6s": 8, "Bi 6p": 6, "Sr 4d": 1, "the rest": 3}, "shares_of_the_lowest_empty_state_percent": {"Bi 6p": 63, "Se 4p": 17, "Sr 4d": 2, "Bi 6s": 1, "the rest": 16}}, "structure": {"cell": {"a": 4.228, "b": 15.819, "c": 33.517}, "sites": [["Sr", "4a", 0.1975, 0.0332, 0.0768], ["Sr", "4a", 0.2292, 0.9609, 0.2073], ["Sr", "4a", 0.226, 0.1182, 0.9533], ["Sr", "4a", 0.2403, 0.1866, 0.8266], ["Bi", "4a", 0.228, 0.7997, 0.7722], ["Bi", "4a", 0.2265, 0.7007, 0.8903], ["Bi", "4a", 0.2264, 0.5533, 0.1393], ["Bi", "4a", 0.2271, 0.6296, 0.0153], ["Se", "4a", 0.0989, 0.3061, 0.9079], ["Se", "4a", 0.2019, 0.6368, 0.2763], ["Se", "4a", 0.2056, 0.7576, 0.166], ["Se", "4a", 0.2059, 0.8324, 0.0485], ["Se", "4a", 0.2141, 0.5395, 0.8631], ["Se", "4a", 0.2134, 0.4683, 0.9916], ["Se", "4a", 0.2156, 0.8984, 0.9281], ["Se", "4a", 0.2254, 0.3932, 0.1146], ["Se", "4a", 0.2243, 0.9795, 0.8083], ["Se", "4a", 0.2373, 0.167, 0.1474], ["Se", "4a", 0.2426, 0.639, 0.7405], ["Se", "4a", 0.2551, 0.7724, 0.5364]], "relaxed_in": "r²SCAN+rVV10", "starting_structure": "a calculated one from the Materials Project"}, "ground_state": {"method": "r²SCAN+rVV10", "program": "our DFT code", "energy_above_hull_meV_per_atom": 0, "magnetic_order": "none"}, "notes_on_the_results": {"notes": ["Part of Bi 6p lies far down, among the s bands, which pull its lower mark down to −10.9 eV, and can pull its centre too, which comes out at −3.93 eV, so neither is given as a value."]}, "run_times": {"this_property": ["Our DFT code, r²SCAN+rVV10 single point with density of states, 2 runs (80 atoms, 63 k-points, 156-point k-mesh for the density of states): 62 min to 1.7 h each on 16 vCPUs.", "Of these, the runs added for the analysis of the shells (methods run: r²SCAN+rVV10) used 28 vCPU-hours.", "Of these, the runs added for the analysis of the band edges (methods run: r²SCAN+rVV10) used 16 vCPU-hours.", "A calculation may also rest on runs that weren't added for it."]}}